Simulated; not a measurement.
{"formula": "Sc4NiCu2Al", "space_group": "R-3m", "property": "Bader charges", "method": {"name": "r²SCAN, with Bader's analysis of the density", "program": "our DFT code", "known_error": "In our tests on over 100 crystals, our DFT code's and VASP's mean charges of an element differed by 0.01 e in the median, and by about 0.3 e at most, in perchlorates, where our DFT code's match a calculation with all the electrons."}, "notes": ["A Bader charge is not an oxidation state: in a salt it's usually smaller, and in an alloy it also counts how the atoms share the space.", "Our own script averages the atoms' charges, and gives any maximum of the density on a bond between two like atoms of a non-metal or metalloid to those atoms.", "Electrons between the atoms, as in an electride, count as an atom's unless the density has a maximum there."], "structure": {"cell": {"a": 4.608, "c": 22.49}, "sites": [["Sc", "6c", 0, 0, 0.1172], ["Sc", "6c", 0, 0, 0.3692], ["Ni", "3a", 0, 0, 0], ["Cu", "6c", 0, 0, 0.2413], ["Al", "3b", 0, 0, 0.5]], "relaxed_in": "r²SCAN", "starting_structure": "a calculated one from the Alexandria database"}, "values": {"mean_charges_e": {"Sc": 1.45, "Ni": -1.89, "Cu": -1.41, "Al": -1.07}, "mean_basin_volumes_Å3": {"Sc": 11.7, "Ni": 23.9, "Cu": 21.9, "Al": 23.5}}, "ground_state": {"method": "r²SCAN", "program": "our DFT code", "energy_above_hull_meV_per_atom": 22, "magnetic_order": "none"}, "run_times": {"this_property": ["Our DFT code, r²SCAN single point with Bader charges (8 atoms, 864 k-points): 25 s on 4 vCPUs (AMD EPYC)."]}}